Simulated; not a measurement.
{"formula": "CaNiCoO(PO4)2", "space_group": "Pm", "property": "Bader charges", "method": {"name": "r²SCAN+U (U = 2.4 eV on Ni and 2.3 eV on Co), with Bader's analysis of the density", "program": "our DFT code", "known_error": "In our tests on over 100 crystals, our DFT code's and VASP's mean charges of an element differed by 0.01 e in the median, and by about 0.3 e at most, in perchlorates, where our DFT code's match a calculation with all the electrons."}, "notes": ["Sites are numbered by element in the order of the structure's list, and are given only where an element's atoms differ by 0.05 e or more.", "A Bader charge is not an oxidation state: in a salt it's usually smaller, and in an alloy it also counts how the atoms share the space.", "Our own script averages the atoms' charges, and gives any maximum of the density on a bond between two like atoms of a non-metal or metalloid to those atoms.", "The remaining notes are on the crystal's structure and ground state.", "In our tests on oxides, the gap in r²SCAN with a U missed measured ones by 0.5 eV on average, and was about as often too wide as too narrow.", "r²SCAN+U can choose the wrong magnetic order, or give one to a crystal that really has none."], "caution": "The crystal's structure or ground state is in some doubt; see the notes after the results.", "structure": {"cell": {"a": 7.298, "b": 6.409, "c": 14.032, "beta": 90.81}, "sites": [["Ca", "1a", 0, 0, 0], ["Ca", "1a", 0.2457, 0, 0.4935], ["Ca", "1b", 0.4911, 0.5, 0.0623], ["Ca", "1b", 0.7478, 0.5, 0.5547], ["Ni", "2c", 0.3701, 0.2504, 0.2776], ["Ni", "2c", 0.8666, 0.2502, 0.7752], ["Co", "1a", 0.5134, 0, 0.8988], ["Co", "1a", 0.7133, 0, 0.3947], ["Co", "1b", 0.0274, 0.5, 0.1577], ["Co", "1b", 0.2082, 0.5, 0.6599], ["P", "1a", 0.0151, 0, 0.215], ["P", "1a", 0.2263, 0, 0.7116], ["P", "1a", 0.4833, 0, 0.0857], ["P", "1a", 0.7584, 0, 0.5814], ["P", "1b", 0.2654, 0.5, 0.4702], ["P", "1b", 0.5085, 0.5, 0.8413], ["P", "1b", 0.7267, 0.5, 0.3381], ["P", "1b", 0.9777, 0.5, 0.9701], ["O", "1a", 0.0497, 0, 0.7713], ["O", "1a", 0.2009, 0, 0.2691], ["O", "1a", 0.3271, 0, 0.008], ["O", "1a", 0.3946, 0, 0.7761], ["O", "1a", 0.5104, 0, 0.3378], ["O", "1a", 0.5777, 0, 0.5232], ["O", "1a", 0.658, 0, 0.0229], ["O", "1a", 0.73, 0, 0.8208], ["O", "1a", 0.8617, 0, 0.2848], ["O", "1a", 0.9003, 0, 0.4981], ["O", "1b", -0.0073, 0.5, 0.7223], ["O", "1b", 0.0879, 0.5, 0.5318], ["O", "1b", 0.1601, 0.5, 0.0273], ["O", "1b", 0.2318, 0.5, 0.214], ["O", "1b", 0.3465, 0.5, 0.7731], ["O", "1b", 0.4189, 0.5, 0.5468], ["O", "1b", 0.5394, 0.5, 0.2853], ["O", "1b", 0.6876, 0.5, 0.7854], ["O", "1b", 0.8379, 0.5, 0.0543], ["O", "1b", 0.8768, 0.5, 0.266], ["O", "2c", 0.0095, 0.1871, 0.1453], ["O", "2c", 0.2262, 0.1881, 0.6435], ["O", "2c", 0.2675, 0.3034, 0.4085], ["O", "2c", 0.4759, 0.1968, 0.1464], ["O", "2c", 0.5048, 0.3106, 0.9098], ["O", "2c", 0.7349, 0.3128, 0.4073], ["O", "2c", 0.7776, 0.1969, 0.6415], ["O", "2c", 0.9568, 0.3022, 0.9104]], "relaxed_in": "r²SCAN+U (U = 2.4 eV on Ni and 2.3 eV on Co)", "starting_structure": "a calculated one from the Materials Project"}, "values": {"mean_charges_e": {"Ca": 1.68, "Ni": 1.46, "Co": 1.83, "P": 3.88, "O": -1.41}, "charges_of_unlike_sites_e": {"Co1": 1.85, "Co2": 1.81, "Co3": 1.8, "Co4": 1.86, "O1": -1.48, "O2": -1.48, "O3": -1.5, "O4": -1.46, "O5": -0.87, "O6": -1.44, "O7": -1.48, "O8": -0.73, "O9": -1.48, "O10": -1.41, "O11": -0.92, "O12": -1.46, "O13": -1.45, "O14": -0.88, "O15": -1.46, "O16": -1.53, "O17": -1.48, "O18": -1.48, "O19": -1.41, "O20": -1.47, "O21": -1.47, "O22": -1.51, "O23": -1.52, "O24": -1.53, "O25": -1.49, "O26": -1.48, "O27": -1.51, "O28": -1.51}, "mean_basin_volumes_Å3": {"Ca": 12.2, "Ni": 8.7, "Co": 7.5, "P": 2.8, "O": 14.5}}, "ground_state": {"method": "r²SCAN+U", "program": "our DFT code", "energy_above_hull_meV_per_atom": 73, "magnetic_order": "ferrimagnetic", "kind_of_order_is_decided_in_this_method": false}, "notes_on_the_results": {"notes": ["The remaining notes are on the crystal's structure and ground state.", "Started from a learned potential's guess instead, DFT relaxes the crystal into another form, with space group Pnma and 11.66 Å³ per atom, which is 9 meV per atom lower, and which the energy above the hull doesn't count.", "The magnetic order is undecided, since the lowest states are too close to rank with confidence."]}, "run_times": {"this_property": ["Our DFT code, r²SCAN+U single point with Bader charges (56 atoms, 64 k-points, spin-polarised): 15 min on 16 vCPUs (Intel Xeon)."]}}